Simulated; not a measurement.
{"fragment": "cyclo[CH(SiH3)CHCHCHCH]", "formula": "SiC5H8", "face": "CoSi₂(110)", "about": "Part of a network of reactions for the thermal atomic layer deposition of CoSi2 on itself. The slab was cut from the crystal at rev-vdW-DF2's lattice (a = 5.349 Å), and is 7.6 Å thick, with its lowest 60% of atoms held and Co and Si outermost. In rev-vdW-DF2 its surface energy is 16% above that of the lowest face that was tried, (111), at chemical potentials midway between those of the film's equilibria with its two neighbouring solids. In rev-vdW-DF2's tests of this slab with Cl, CO and an adatom, a finer k-mesh than the energies' moved an energy of adsorption by up to 0.03 eV (1.8%), a wider cell (where the site was the same) by 0.02 eV (1.3%), and more held layers by 0.03 eV (1.8%), where the percentages are of those energies' mean size.", "method": "Plane-wave PAW DFT. rev-vdW-DF2 made the structures and vibrations, from starts that learned potentials proposed, and r²SCAN+rVV10, optB88-vdW and RPBE are single points on those structures. optB88-vdW is close kin to rev-vdW-DF2, so their agreement shows little, and RPBE has no dispersion, so it binds large fragments too weakly. A star marks what is adsorbed. Each fragment is alone in its cell on a clean face, where a film that grows is crowded and rough. Energies are electronic, with no zero-point energy unless they say so. The slab is Co30Si60, with its lowest 54 atoms held, in a cell of 1.21 nm² by 25 Å, with a dipole correction. Its k-mesh is 2×2 shifted for structures and 3×3 shifted for energies, which are extrapolated from a Gaussian smearing of 0.2 eV. Each energy had a search for lower electronic states. rev-vdW-DF2's also tested for a magnet, and the other methods have spin only where it found one. Free molecules and solids were relaxed in rev-vdW-DF2 too, in cells and meshes of their own, and each method has one cutoff for them and the slab. Atoms count as bonded within 1.22 times the sum of their covalent radii plus 0.1 Å, and hollows of different stacking aren't told apart. Wavenumbers are with the slab held still, so by the reduced mass the stretch of a bond to one of its atoms is too low, by up to about half where that atom is much the lighter.", "search": "The learned potential PET-MAD relaxed 112 starts, which were made by bringing the free molecule down onto the face, so a form that lies behind a barrier isn't among them. It then tried 96 changes to the lowest. Another learned potential relaxed 144 more starts. DFT relaxed 5 of the proposed structures.", "known_errors": ["Against 9 binding energies of H, O and small molecules on Ru, Rh and Ir, derived from measurements, the mean absolute error was 0.33 eV (29% of the mean size) in rev-vdW-DF2, 0.49 (43%) in r²SCAN+rVV10, 0.33 (29%) in optB88-vdW and 0.29 (25%) in RPBE. In rev-vdW-DF2, all of them were too strong. RPBE's error is mostly that of NH₃ and two alkanes, which it binds too weakly or not at all. In rev-vdW-DF2, 7 differences between them of over 0.2 eV (0.61 on average) were 25% off, and 100% had the right sign. So rev-vdW-DF2 missed our pass mark (0.2 eV and 25%, with differences under 50% off and 85% right in sign). Trends between faces are barely tested. No measured case had a halogen, a precursor or a large ligand, or was on Mo or a compound.", "A random 75 early fragments were searched again, about three times as hard and from another seed. In rev-vdW-DF2 that found a state over 0.1 eV lower (3% of a mean formation energy) in 6 of them, by at most 0.8 eV. The larger ones among them had had about 50 to 65 starts on PET-MAD, where later ones have 112."], "first_starts_that_became_something_else_on_PET-MAD": {"cyclo[CH(SiH2)CHCHCHCH]* + H*": 54}, "adsorption_energy_eV": {"reaction": "cyclo[CH(SiH3)CHCHCHCH](g) → cyclo[CH(SiH3)CHCHCHCH]*", "rev-vdW-DF2": -1.42, "r²SCAN+rVV10": -1.7, "optB88-vdW": -1.37, "RPBE": -0.17, "range": "1.53 eV, 131% of their mean size (0.33 eV without RPBE)", "signs": "agree"}, "formation_energy_eV": {"reaction": "SiH4(g) + 5 CH4(g) → cyclo[CH(SiH3)CHCHCHCH]* + 8 H2(g)", "rev-vdW-DF2": 4.57, "r²SCAN+rVV10": 5.06, "optB88-vdW": 4.59, "RPBE": 6.5, "range": "1.93 eV, 37% of their mean size (0.49 eV without RPBE)", "signs": "agree"}, "desorption": {"about": "Whole, by detailed balance with an ideal gas, assuming that every collision sticks with no barrier, on 15 sites a nm². It may react sooner. The adsorbate's atoms vibrate harmonically on a rigid slab, with imaginary modes and those under 50 cm⁻¹ raised to that, which understates the entropy of what is loosely bound.", "°C": [200, 300, 400], "rev-vdW-DF2_zero_point_change_on_adsorbing_eV": 0.01, "free_energy_of_adsorption_at_10_Pa_eV": {"rev-vdW-DF2": [0.01, 0.31, 0.6], "r²SCAN+rVV10": [-0.27, 0.03, 0.32], "optB88-vdW": [0.06, 0.36, 0.65]}, "log10_rate_constant_per_s": {"rev-vdW-DF2": [4.0, 6.6, 8.3], "r²SCAN+rVV10": [1.1, 4.1, 6.2], "optB88-vdW": [4.6, 7.0, 8.7], "range": [3.5, 2.9, 2.5]}, "unbound_at_this_structure_or_too_weakly_bound_for_a_rate_in": ["RPBE"]}, "in_rev-vdW-DF2": {"bonded": "C to 1 Si (×2); C to 1 Co (×2)", "bonds_to_the_slab_Å": {"C7–Si(s)": [1.97], "C9–Co(s)": [2.11], "C11–Co(s)": [2.11], "C13–Si(s)": [1.97]}, "own_bonds_Å": {"Si1–H2": 1.49, "Si1–H3": 1.49, "Si1–H4": 1.49, "Si1–C5": 1.9, "C5–C7": 1.55, "C7–C9": 1.51, "C9–C11": 1.41, "C5–C13": 1.55, "C11–C13": 1.51}, "bader_charge_e": -1.15, "bader_charges_e": {"Si1": 2.64, "C5": -0.63, "C7": -0.54, "C9": -0.13, "C11": -0.13, "C13": -0.54}, "work_function_eV": {"clean": 5.09, "with_it": 4.59}, "d_band_centre_of_the_bonded_atoms_when_clean_eV": -1.17, "largest_move_of_a_slab_atom_Å": 0.35, "wavenumbers_cm-1": "64 80 124 149 157 198 214 328 448 520 560 574 653 720 728 764 790 845 879 893 904 912 920 924 963 1008 1046 1049 1118 1133 1191 1204 1265 1366 2154 2163 2167 2778 2993 2995 3089 3102", "poses_and_their_eV_above_it_on_the_structures_mesh": [["C to 1 Si (×2); C to 1 Co (×2)", 0.0], ["C to 1 Si (×2); C to 1 Co (×2)", 0.03], ["C to 1 Co (×2); C to 1 Co and 1 Si (×2)", 0.29], ["C to 1 Co; C to 1 Co and 1 Si (×2); C to 1 Si", 0.35]], "structure_Å": "Si1 0.00 0.00 4.37; H2 -0.45 1.27 5.00; H3 -0.90 -1.11 4.80; H4 1.40 -0.29 4.80; C5 -0.05 0.14 2.47; H6 0.30 -0.84 2.08; C7 -1.47 0.50 1.96; H8 -2.30 0.00 2.47; C9 -1.47 2.02 2.05; H10 -2.31 2.56 2.47; C11 -0.13 2.49 2.05; H12 0.17 3.45 2.48; C13 0.82 1.32 1.96; H14 1.79 1.45 2.47; Si(s) -1.40 0.24 0.00; Co(s) -0.95 2.71 0.12; Si(s) 0.94 1.07 0.01"}, "run_times": ["a search for a fragment's poses with the learned potential PET-MAD (104 atoms): 2,157 s on 16 vCPUs (Intel Xeon).", "relaxations with a learned potential, and not DFT (104 atoms): 22 s on one shared H100.", "rev-vdW-DF2 relaxation of a slab, 6 runs (90 to 104 atoms): 25 to 358 s each on 16 vCPUs (AMD EPYC, Intel Xeon).", "rev-vdW-DF2 single point on a slab, with a search for lower electronic states, 3 runs (90 to 104 atoms): 59 to 470 s each on 16 vCPUs (AMD EPYC, Intel Xeon).", "r²SCAN+rVV10 single point on a slab, with a search for lower electronic states, 2 runs (90 to 104 atoms): 132 to 262 s each on 16 vCPUs (AMD EPYC, Intel Xeon).", "optB88-vdW single point on a slab, with a search for lower electronic states, 2 runs (90 to 104 atoms): 110 to 154 s each on 16 vCPUs (Intel Xeon).", "RPBE single point on a slab, with a search for lower electronic states, 2 runs (90 to 104 atoms): 38 to 94 s each on 16 vCPUs (AMD EPYC, Intel Xeon).", "rev-vdW-DF2 force constants of an adsorbate by finite differences in the DFT code, 3 runs (104 atoms): 366 to 890 s each on 16 vCPUs (AMD EPYC, Intel Xeon)."]}